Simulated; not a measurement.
{"fragment": "H", "formula": "H", "covered_by": "(Cp)*, 2 in the cell, or 1.2 a nm²", "abbreviations": {"Cp": "cyclopentadienyl, C5H5"}, "face": "Ir(111)", "about": "Part of a network of reactions for the thermal atomic layer deposition of Ir on itself. The slab was cut from the crystal at rev-vdW-DF2's lattice (a = 3.859 Å), and is 11.1 Å thick, with its lowest 67% of atoms held. In rev-vdW-DF2's tests of this slab with Cl, CO and an adatom, a finer k-mesh than the energies' moved an energy of adsorption by up to 0.02 eV (1.0%), a wider cell (where the site was the same) by 0.05 eV (2.3%), and more held layers by 0.06 eV (2.9%), where the percentages are of those energies' mean size.", "method": "Plane-wave PAW DFT in our DFT code. rev-vdW-DF2 made the structures and vibrations, from starts that learned potentials proposed, and r²SCAN+rVV10, optB88-vdW and RPBE are single points on those structures. optB88-vdW is close kin to rev-vdW-DF2, so their agreement shows little. RPBE has no dispersion, so it binds large fragments too weakly, to the slab and to each other. A star marks what is adsorbed. Energies are electronic, with no zero-point energy unless they say so. PET-MAD ran with D3 dispersion. The slab is Ir150, with its lowest 100 atoms held, in a cell of 1.61 nm² by 27.5 Å, with a dipole correction. Its k-mesh is 2×2 shifted for structures and 3×3 shifted for energies, which are extrapolated from a Gaussian smearing of 0.2 eV. Each energy had a search for lower electronic states. rev-vdW-DF2's also tested for a magnet, and the other methods have spin only where it found one. In a bond or a structure the slab's atoms are marked (s) and the layer's (l), and z is from the slab's highest atom under the layer alone. Atoms count as bonded within 1.22 times the sum of their covalent radii plus 0.1 Å, and hollows of different stacking aren't told apart. Wavenumbers are with the slab held still, so by the reduced mass the stretch of a bond to one of its atoms is too low, by up to about half where that atom is much the lighter. The layer is held still too, so the stretch of a heavy atom's bond to one of its light atoms can be several times too low. The layer's copies are spectators, and whatever the equation names is added to them. Every structure has that same count, which stay whole on the slab but are arranged anew, and its energy is taken against the layer alone, as its own search arranged it, which needn't be the lowest way. What is added can squeeze the spectators into the rest of a small cell, which can cost more than on a wide face at this coverage. Only a metal atom that is added, bare or in a complex, may bond to spectators, and not if one of its ligands is their like. Any other bond to one counts as another species, and so as another step. Whether such a layer would form, or last at a process's temperature, isn't tested here.", "the_layer_alone_in_rev-vdW-DF2": {"copies_by_their_bonds": {"C to 1 Ir (×5)": 2}}, "known_errors": ["Against 9 binding energies of H, O and small molecules on Ru, Rh and Ir, derived from measurements, the mean absolute error was 0.33 eV (29% of the mean size) in rev-vdW-DF2, 0.49 (43%) in r²SCAN+rVV10, 0.33 (29%) in optB88-vdW and 0.29 (25%) in RPBE. In rev-vdW-DF2, all of them were too strong. RPBE's error is mostly that of NH₃ and two alkanes, which it binds too weakly or not at all. In rev-vdW-DF2, 7 differences between them of over 0.2 eV (0.61 on average) were 25% off, and 100% had the right sign. So rev-vdW-DF2 missed our pass mark (0.2 eV and 25%, with differences under 50% off and 85% right in sign). Trends between faces are barely tested. No measured case had a halogen, a precursor or a large ligand, or was on Mo or a compound.", "That check is of clean faces. Among spectators only two values were checked, water's binding among O on Ru and CO's barrier to burning among O on Rh (with 0.44 of a layer, against the measured 0.5), and the mean absolute error was 0.18 eV (20% of the mean size) in rev-vdW-DF2, 0.33 (37%) in r²SCAN+rVV10, 0.18 (21%) in optB88-vdW and 0.27 (30%) in RPBE. These are too few for a pass.", "A lower arrangement may exist. A fragment that is no step's reactant has seldom had such a start.", "Of 161 random states and tops on covered faces, a search twice as long from another seed found one lower by over 0.1 eV for 29 (18%), by 1.12 eV at most, and only a higher one for 25. It found one for 1 of the 2 that had none.", "In 14 random cases with no spin in the narrower cells, VASP's r²SCAN+rVV10 gave the saddles' heights over their two ends within 0.008 eV of this program's on average (1.0% of their mean size), and 0.04 eV at worst."], "search": "The learned potential PET-MAD relaxed 73 starts, and then 32 changes to the lowest. Some were set aside, as it bonded to a spectator (5 starts). Another learned potential relaxed the lowest again. DFT relaxed 4 of the proposed structures.", "reaction": "0.5 H2(g) → H*", "its_energy_eV": {"covered": {"rev-vdW-DF2": -0.47, "r²SCAN+rVV10": -0.58, "optB88-vdW": -0.45, "RPBE": -0.35, "range": "0.23 eV, 50% of their mean size (0.13 eV without RPBE)", "signs": "agree"}, "clean": {"rev-vdW-DF2": -0.5, "r²SCAN+rVV10": -0.62, "optB88-vdW": -0.47, "RPBE": -0.37}}, "rise_from_the_clean_face_eV": {"rev-vdW-DF2": 0.03, "r²SCAN+rVV10": 0.04, "optB88-vdW": 0.02, "RPBE": 0.02, "range": "0.02 eV, of values near zero (0.02 eV without RPBE)", "signs": "too near zero to tell"}, "in_rev-vdW-DF2": {"bonded": "H to 1 Ir", "bonded_on_the_clean_face": "H to 1 Ir", "bonds_to_the_slab_Å": {"H1–Ir(s)": [1.6]}, "bader_charge_e": -0.09, "work_function_eV": {"the_layer_alone": 4.5, "with_it": 4.5}, "wavenumbers_cm-1": "389 403 2103", "to_the_nearest_spectators_Å": ["H1–H(l) 3.57", "H1–H(l) 3.57"], "structure_Å": "H1 0.00 0.00 1.50; Ir(s) -0.02 0.01 -0.10; H(l) -0.07 3.43 2.48; H(l) -3.01 -1.65 2.48"}, "notes": ["Some of the clean face's values are from a cell of another width."], "run_times": ["a search for a fragment's layers with the learned potential PET-MAD (230 atoms): 4,885 s on 16 vCPUs (AMD EPYC).", "anneals by molecular dynamics, and relaxations with a learned potential, and not DFT (170 atoms): 148 s on one shared H100.", "relaxations with a learned potential, and not DFT, 2 runs (170 to 171 atoms): 1 to 2 s each on one shared H100.", "rev-vdW-DF2 relaxation of a slab in our DFT code, 9 runs (170 to 171 atoms): 191 to 737 s each on 16 vCPUs (AMD EPYC, Intel Xeon).", "a run of our DFT code that needed more memory, 3 runs (170 to 171 atoms): 247 to 360 s each on 16 vCPUs (AMD EPYC).", "rev-vdW-DF2 single point on a slab in our DFT code, with a search for lower electronic states, 3 runs (170 to 171 atoms): 699 to 1,182 s each on 32 vCPUs (AMD EPYC, Intel Xeon).", "a search for a fragment's poses with the learned potential PET-MAD (151 atoms): 114 s on 16 vCPUs (AMD EPYC).", "a search for a fragment's poses among spectators with the learned potential PET-MAD (171 atoms): 305 s on 16 vCPUs (AMD EPYC).", "r²SCAN+rVV10 single point on a slab in our DFT code, with a search for lower electronic states, 2 runs (170 to 171 atoms): 822 to 979 s each on 16 vCPUs (AMD EPYC, Intel Xeon).", "optB88-vdW single point on a slab in our DFT code, with a search for lower electronic states, 2 runs (170 to 171 atoms): 434 to 635 s each on 16 vCPUs (Intel Xeon).", "RPBE single point on a slab in our DFT code, with a search for lower electronic states, 2 runs (170 to 171 atoms): 190 to 568 s each on 16 vCPUs (AMD EPYC, Intel Xeon).", "rev-vdW-DF2 single point on a slab in our DFT code, with a search for lower electronic states (170 atoms): 138 s on 16 vCPUs (AMD EPYC).", "rev-vdW-DF2 force constants of an adsorbate by finite differences in our DFT code (171 atoms): 353 s on 16 vCPUs (AMD EPYC)."]}